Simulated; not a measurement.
{"formula": "Ta3ReRu", "space_group": "P4/mmm", "property": "relaxed structure and formation energy", "method": {"name": "r²SCAN", "program": "dft", "known_error": "On alloys and other crystals with few anions or none in our tests, it missed measured formation enthalpies by 0.05 eV per atom and volumes by 1.5% on average. Its competing phases and elements may have used any of our builds. Put on one zero, their energies agreed within 0.13 meV per atom in nine of ten, but about one magnetic run in fifty ended in another state."}, "notes": ["A learned potential took the relaxation's first steps, and DFT finished it. No distortion of lower symmetry was looked for, except any that an order of spins or orbitals brings, so the crystal may be unstable against one.", "The values with spin–orbit coupling rest on a further run, with no atom moved and the spins started along c. All the others leave it out.", "The hull is built from a list of measured and predicted phases of these elements, in the same method. Most of those were relaxed by a learned potential and then loosely by DFT, which in a few left the potential's cell as it was.", "In our tests the cohesive energies of 22 transition metals missed by 0.4 eV per atom on average, and a compound carries its elements' errors in proportion.", "The states at the Fermi level are averaged over about 0.1 eV.", "A label such as Ta1 counts that element's sites, in the structure's order.", "The formation energy is relative to bcc Ta, hcp Re and hcp Ru.", "Our list of phases has no other structure of this formula, so none was compared.", "The magnetic orders were compared without spin–orbit coupling, which is strong on Ru, and can change which is lowest."], "caution": "Some of these results are doubtful; see the notes after them.", "structure": {"cell": {"a": 3.191, "c": 16.071}, "sites": [["Ta", "1a", 0, 0, 0], ["Ta", "1d", 0.5, 0.5, 0.5], ["Ta", "2g", 0, 0, 0.196], ["Ta", "2g", 0, 0, 0.3925], ["Re", "2h", 0.5, 0.5, 0.292], ["Ru", "2h", 0.5, 0.5, 0.0963]], "relaxed_in": "r²SCAN", "before_relaxation": {"source": "a calculated one, made by putting other elements into a structure from the Materials Project or the Crystallography Open Database and relaxing it with the learned potential PET-OMat", "space_group": "P4/mmm", "cell": {"a": 3.209, "c": 16.136}, "sites": [["Ta", "1a", 0, 0, 0], ["Ta", "1d", 0.5, 0.5, 0.5], ["Ta", "2g", 0, 0, 0.1968], ["Ta", "2g", 0, 0, 0.3927], ["Re", "2h", 0.5, 0.5, 0.2925], ["Ru", "2h", 0.5, 0.5, 0.0956]]}}, "values": {"formation_energy_eV_per_atom": -0.37, "energy_above_hull_meV_per_atom": 56, "cohesive_energy_eV_per_atom": 7.91, "band_gap_eV": 0.0, "states_at_fermi_level_per_eV_per_atom": 0.57, "unenhanced_sommerfeld_coefficient_mJ_per_K2_per_mol_of_atoms": 1.34, "density_g_per_cm3": 16.85, "volume_Å3_per_atom": 16.37, "magnetic_order": "ferromagnetic", "kind_of_order_is_decided_in_this_method": false, "net_moment_μB_per_formula_unit": 0.26, "formation_energy_with_spin_orbit_eV_per_atom": -0.375, "band_gap_with_spin_orbit_eV": 0.0, "states_at_fermi_level_with_spin_orbit_per_eV_per_atom": 0.56, "dimensions_of_bonding": 3, "is_polar": false, "nearest_neighbours_Å": {"Ta–Re": 2.73, "Ta–Ru": 2.74, "Ta–Ta": 2.84}, "neighbours": {"Ta1": "8 Ru at 2.74 Å and 6 Ta (2 at 3.15 and 4 at 3.19 Å)", "Ta2": "12 Ta (8 at 2.84 and 4 at 3.19 Å) and 2 Re at 3.34 Å", "Ta3": "4 Re at 2.73 Å, 4 Ru at 2.77 Å and 6 Ta (1 at 3.15, 1 at 3.16 and 4 at 3.19 Å)", "Ta4": "4 Re at 2.77 Å and 10 Ta at 2.84 to 3.45 Å", "Re": "9 Ta (4 at 2.73, 4 at 2.77 and 1 at 3.34 Å), 1 Ru at 3.15 Å and 4 Re at 3.19 Å", "Ru": "8 Ta (4 at 2.74 and 4 at 2.77 Å), 5 Ru (1 at 3.09 and 4 at 3.19 Å) and 1 Re at 3.15 Å"}, "lowest_mixture_of_other_formulas": [{"formula": "Ta4ReRu", "space_group": "P4/mmm", "share_of_atoms": 0.4, "formation_energy_eV_per_atom": -0.392, "structure_is_from": "Alexandria"}, {"formula": "Ta3Re2", "space_group": "I4/mmm", "share_of_atoms": 0.333, "formation_energy_eV_per_atom": -0.464, "structure_is_from": "our own calculations"}, {"formula": "TaRu", "space_group": "P2/m", "share_of_atoms": 0.267, "formation_energy_eV_per_atom": -0.429, "structure_is_from": "our own calculations"}], "energy_above_that_mixture_meV_per_atom": 56}, "notes_on_the_results": {"notes": ["The magnetic order is undecided, since the lowest states are too close to rank with confidence. DFT often gives a metal weak moments that the real one lacks, so this one's may not be real."]}, "run_times": {"relaxation_and_ground_state": ["r²SCAN single point, 5 runs (10 atoms): from 15 s (50 k-points, spin-polarised) to 70 s (512 k-points, spin-polarised) on 4 vCPUs (Intel Xeon), summing to 3.2 min.", "r²SCAN single point, 11 runs (20 atoms, spin-polarised): from 15 s to 53 s (both of those: 128 k-points, light settings) on 16 vCPUs (Intel Xeon), summing to 5.9 min.", "r²SCAN relaxation, 3 runs (spin-polarised): from 25 s (10 atoms, 512 k-points, 4 steps) to 1.8 min (20 atoms, 256 k-points, 4 steps) on 16 vCPUs (Intel Xeon), summing to 2.9 min.", "r²SCAN single point with band energies (10 atoms, 512 k-points, bands at 162 k-points, spin-polarised): 23 s on 16 vCPUs (Intel Xeon).", "r²SCAN single point with density of states (10 atoms, 162 k-points, 1,296-point k-mesh for the density of states, spin-polarised): 19 s on 16 vCPUs (Intel Xeon).", "r²SCAN+SOC single point with density of states (10 atoms, 162 k-points, 1,296-point k-mesh for the density of states): 43 s on 16 vCPUs (Intel Xeon).", "Together these used 2.9 vCPU-hours."]}}